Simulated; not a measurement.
{"title": "Selective deposition: binding and first reactions of HfCpCl₃ [trichloro(cyclopentadienyl)hafnium] on AlN(0001), with NH₂ on three in four of the top Al atoms and NH₃ on the rest", "notation": "A star marks what is bound to the surface. Cp is cyclopentadienyl.", "series": [{"series": "Selective deposition: HfCpCl₃ [trichloro(cyclopentadienyl)hafnium] on each surface", "what_changes": "the surface"}, {"series": "Selective deposition: each precursor on AlN(0001), with NH₂ on three in four of the top Al atoms and NH₃ on the rest", "what_changes": "the precursor"}], "method": {"slab": "The slab was cut from the bulk crystal, with 4 bilayers, and H on three in four of the back's N atoms, which fills its bands. The lowest 2 bilayers and those H are held. The best arrangements from annealing with the learned potential PET-MAD-S were at most 0.01 eV lower in DFT. For this record DFT relaxed all but the 57 held atoms of the slab's 144 (Al₄₈N₆₀H₃₆), in a periodic cell of 10.75 by 10.75 Å at 120° (1.00 nm²) that is 32.5 Å high.", "dft": "Plane-wave PAW DFT, with a cutoff of 510 eV (around which the plane waves fade out), the Γ point alone, Gaussian smearing of 0.01 eV and a dipole correction. Each gas is one molecule in a box, at the same cutoff. Structures were converged on r²SCAN+rVV10's own forces, to 0.03 eV/Å unless a doubt says otherwise, by our optimiser, in which a learned potential only chooses the next point. Each energy is then a single point with a search for lower electronic states, magnetic ones included. The values in HSE06-D3(BJ), optB88-vdW, rev-vdW-DF2 and ωB97M-V are such single points on r²SCAN+rVV10's structures, and not those methods' own minima or saddles. ωB97M-V was run only where r²SCAN+rVV10 gives the slab a gap of over 1.2 eV in all the states concerned.", "search_for_poses": "Poses of the whole molecule were proposed by the learned potential PET-MAD-S 1.6.0 and another learned potential, from 240 starts and by brief heating. DFT relaxed 7 of the lowest. The bound state is the lowest that stayed whole, of those and of the reactions' own starts, and a lower one may exist.", "search_for_reactions": "The sorts of reaction were chosen by rule, from the molecule's groups and the face's sites. Each was searched with the potential PET-MAD (PET-MAD-S 1.6, learned from r²SCAN without spin), with D3(BJ) added, from many docked starts at a few sites of each kind and from the lowest poses, by climbing from half-made bonds and by driving them. A second search with a learned potential proposed further paths. DFT followed the likeliest paths of the likeliest sorts, going by their tops and by how firmly their products are held. A product is its own path's, and a lower one may lie at another site. A saddle has a negative curvature in DFT, and was followed down on both sides. No barrier was searched for between the gas, the bound state and a path's own start. A lower path, or another reaction altogether, may exist.", "warnings": "The optimiser's points go through the program's interface for dynamics, which can warn of a trajectory's energy whenever the search jumps to an unrelated structure. A real change of electronic state at a given structure shows against its single point, and is then listed as a doubt.", "states": "All of these are r²SCAN+rVV10's, unless a key names another method. An atom's number is its place in the cell, and a bonded neighbour is any atom within about 1.3 times the sum of the covalent radii, which at a saddle can be a mere contact. Energies count from the surface before the step, with any arriving gas far away. An imaginary wavenumber is from DFT's curvature along a direction that the optimiser's model gave, so its size is a lower limit. A slab's gap and edges are those of the whole thin slab at its k-points, surface states and underside included, so they aren't the material's own. Where a molecule has no bound empty level, its LUMO is a state of its box. The dipole is the whole cell's, and is positive where its positive end is on top. Lists of vibrations hold the other atoms still, and so can give a smaller imaginary one. Positions are those of the molecule and the atoms that hold it, with the vacuum along +z."}, "known_errors": ["This method's transition states missed our check against measurements: r²SCAN+rVV10 put 18 of 19, mostly of small molecules on silicon and metals, lower against the gas than experiments do, and was off by 0.38 eV on average (76% of their mean size, or 3.7 decades in a rate at 250 °C), and rev-vdW-DF2 by 0.30 eV (59%). A second check judged r²SCAN+rVV10's mean errors by pass marks that we fixed beforehand. Its measurements are mostly of small molecules, and its desorptions mostly of weakly bound ones, near 200 K. The 55 free-energy barriers to desorption from metals were 22% off, mostly too high, which passes, but is no better than guessing one value for all (rev-vdW-DF2 was 30% off, mostly too low, and misses). Without Au and Ag r²SCAN+rVV10's error is 32%, which would miss. The 31 on bare oxides and graphite were 18% off, which passes (rev-vdW-DF2 was 29% off, and misses). The 20 prefactors of desorption were 1.5 decades off, mostly too high, which only just passes, but is no better than guessing one value for all. The 16 free-energy barriers to a first reaction on metals were 26% off, mostly too low, which misses (rev-vdW-DF2 was 26% off, mostly too low, and misses). The 14 free-energy barriers to a layer's decomposition on metals were 51% off, mostly too high, which misses, and is no better than guessing one value for all (rev-vdW-DF2 was 50% off, and misses). The worst was four times too high, in a perfect layer that left its fragments no free site, and 3 more layers gave no value. The 10 chances that a precursor reacts at a collision were 4.2 decades off, too high in 8, which misses, and is no better than guessing one value for all (rev-vdW-DF2 was 4.0 decades off, too high in 8, and misses). About half of those references are our estimates from the dose that saturates a face, whereas the calculation is for its best site. The 12 chances that H₂ or CH₄ reacts at a collision with a metal were 1.6 decades off, too high in 12, which passes (rev-vdW-DF2 was 1.0 decades off, too high in 10, and passes). The 43 full layers' densities were 27% off, which misses. On metals the outcome was right for 42 of 43 molecules that react on heating, and 18 of 27 that leave whole, which misses. Another 5 of its slowest cases hadn't ended. No rate was checked for a precursor of Mo, Ru or Hf, on a native oxide, or for any precursor on a layer.", "In r²SCAN+rVV10, 39 bound states moved by 0.02 eV on average (1% of the binding), and by 0.2 eV at most. The tops of 34 fastest reactions moved by 0.11 eV (11% of the barrier): four were lower by 0.1 to 0.5 eV, and three were higher, the worst by 0.8 and 1.2 eV. Once a slower reaction's top fell by 0.5 eV, which made it the fastest. Both searches share their potentials and their rules for sites, so they can miss the same path.", "Outside the rates, energies are electronic ones, extrapolated to no smearing, with no zero-point, thermal or entropy terms and no spin–orbit coupling. They hold for this slab and coverage, and the slab's size wasn't varied for this case.", "The face is one ideal slab, without steps, defects or impurities other than any that its description names, and it carries one such molecule in each cell.", "These are calculated steps on ideal slabs, and no forecast of whether or where a film grows, even where the methods agree. A rule that we built on such steps called 22 of 50 published cases of selective deposition rightly (44%), where always saying “no selectivity” gets 25."], "doubts": ["Some of these results are doubtful; see the notes after them."], "binding": {"value": {"quantity": "adsorption energy, which is negative where it binds. With its sign turned it's the barrier to desorption, if none lies in the way of adsorption", "eV": {"r²SCAN+rVV10": -0.65, "HSE06-D3(BJ)": -0.74, "optB88-vdW": -0.76, "rev-vdW-DF2": -0.56, "ωB97M-V": -0.75}, "agreement": "The slab's 5 methods with dispersion agree on the sign, and span 0.20 eV, or 31% of r²SCAN+rVV10's value."}, "relaxed_poses_above_the_lowest_in_r²SCAN+rVV10_eV": "0.00, 0.01, 0.01, 0.03, 0.04, 0.05, 0.36. These are the relaxations' own energies, before any search for a lower magnetic state.", "held_by": "no bond or hydrogen bond, going by distances", "shortest_distances_Å": {"its H to the face's N": 2.43}, "states": {"the surface alone": {"bonded_neighbours_Å": {"H121": "N119 1.01", "N136": "H138 1.01, H137 1.01, Al94 1.85"}, "bader_charges_e": {"H121": 0.34, "N136": -1.52}, "gap_eV": {"r²SCAN+rVV10": 2.88, "HSE06-D3(BJ)": 3.47}, "band_edges_from_the_vacuum_eV": {"r²SCAN+rVV10": {"highest_filled": -5.23, "lowest_empty": -2.35}, "HSE06-D3(BJ)": {"highest_filled": -5.87, "lowest_empty": -2.41}}, "dipole_e_Å": -0.86}, "the free molecule": {"bonded_neighbours_Å": {"Hf145": "Cl158 2.33, Cl156 2.33, Cl157 2.33, C146 2.47, C149 2.48, C148 2.48, C147 2.48, C150 2.48", "H151": "C146 1.08", "Cl156": "Hf145 2.33"}, "bader_charges_e": {"Hf145": 2.33, "H151": 0.07, "Cl156": -0.63}, "homo_lumo_gap_eV": {"r²SCAN+rVV10": 4.69, "HSE06-D3(BJ)": 5.51}}, "the bound molecule": {"bonded_neighbours_Å": {"H121": "N119 1.01", "N136": "H138 1.02, H137 1.03, Al94 1.87", "Hf145": "Cl158 2.34, Cl157 2.34, Cl156 2.35, C150 2.47, C148 2.47, C146 2.47, C147 2.48, C149 2.48", "H151": "C146 1.08", "Cl156": "Hf145 2.35"}, "bader_charges_e": {"H121": 0.35, "N136": -1.55, "Hf145": 2.33, "H151": 0.11, "Cl156": -0.64, "sum over the atoms from the gas": -0.02}, "gap_eV": {"r²SCAN+rVV10": 2.82, "HSE06-D3(BJ)": 3.4}, "dipole_e_Å": -0.98}}, "vibrations": {"method": "r²SCAN+rVV10, harmonic, with imaginary wavenumbers written as negative", "moving_atoms": "C5H5Cl3Hf", "zero_point_energy_less_the_reactants_eV": 0.01, "wavenumbers_per_cm": [3241, 3222, 3219, 3208, 3165, 1469, 1463, 1389, 1387, 1290, 1146, 1095, 1085, 1040, 1034, 962, 934, 874, 864, 857, 843, 837, 627, 625, 366, 360, 354, 309, 295, 267, 129, 121, 112, 110, 110, 52, 46, 41, 33, 19, 12, 7]}, "positions_Å": "Al94 7.17 3.10 15.07; N119 1.89 6.30 16.94; H121 2.60 5.79 17.43; N136 7.18 3.14 16.93; H137 6.27 3.55 17.19; H138 7.15 2.22 17.35; Hf145 4.89 4.62 21.16; C146 7.15 4.40 20.19; C147 6.90 5.78 20.33; C148 6.80 6.08 21.71; C149 7.00 4.87 22.43; C150 7.20 3.83 21.49; H151 7.25 3.86 19.25; H152 6.78 6.48 19.51; H153 6.59 7.04 22.14; H154 6.96 4.76 23.50; H155 7.35 2.79 21.72; Cl156 3.65 6.26 20.03; Cl157 4.28 2.60 20.15; Cl158 3.87 4.52 23.26"}, "reactions": [{"sort": "exchange of its Cl with the face's N–H", "equation": "N–H* + HfCpCl₃ → N–Hf(C₅H₅)Cl₂* + HCl", "reacting_bonds": {"where_the_path's_search_began": "at an NH₂ bonded to one Al, with the proton brought to an NH₂ bonded to one Al", "bonds_to_form": ["Hf145–N119"], "bonds_to_break": ["N119–H120", "Hf145–Cl157"], "pairs_that_the_search_drew_together": ["H120–Cl157", "H120–N110"]}, "outcome": "Two saddles were found on the path. DFT relaxed another start at this site to a minimum with the by-product still adsorbed, and that gives the products on the surface. No way to it was joined.", "values": [{"quantity": "barrier, from the bound molecule to the highest saddle", "eV": {"r²SCAN+rVV10": 1.02, "HSE06-D3(BJ)": 0.93, "optB88-vdW": 1.09, "rev-vdW-DF2": 1.11, "ωB97M-V": 1.06}, "agreement": "The slab's 5 methods with dispersion span 0.18 eV, or 18% of r²SCAN+rVV10's value."}, {"quantity": "energy of the highest saddle, from the reactants apart", "eV": {"r²SCAN+rVV10": 0.37, "HSE06-D3(BJ)": 0.19, "optB88-vdW": 0.33, "rev-vdW-DF2": 0.55, "ωB97M-V": 0.31}, "agreement": "The slab's 5 methods with dispersion agree on the sign, and span 0.36 eV, or 97% of r²SCAN+rVV10's value."}, {"quantity": "reaction energy with all the products on the surface, from the reactants apart", "eV": {"r²SCAN+rVV10": -0.48, "HSE06-D3(BJ)": -0.73, "optB88-vdW": -0.53, "rev-vdW-DF2": -0.29, "ωB97M-V": -0.64}, "agreement": "The slab's 5 methods with dispersion agree on the sign, and span 0.44 eV, or 92% of r²SCAN+rVV10's value."}, {"quantity": "reaction energy with the by-product in the gas, from the reactants apart", "eV": {"r²SCAN+rVV10": 0.12, "HSE06-D3(BJ)": -0.11, "optB88-vdW": 0.11, "rev-vdW-DF2": 0.3, "ωB97M-V": -0.15}, "agreement": "The slab's 5 methods with dispersion disagree on the sign, and span 0.45 eV, or 375% of r²SCAN+rVV10's value."}, {"quantity": "desorption energy of the by-product, which includes the surface's relaxation afterwards, with no barrier searched for", "eV": {"r²SCAN+rVV10": 0.6, "HSE06-D3(BJ)": 0.62, "optB88-vdW": 0.64, "rev-vdW-DF2": 0.6, "ωB97M-V": 0.49}, "agreement": "The slab's 5 methods with dispersion agree on the sign, and span 0.15 eV, or 25% of r²SCAN+rVV10's value."}], "states": [{"state": "the path's start", "is": "a minimum", "energy_eV": -0.36, "lengths_Å": {"Hf145–N119": 4.15, "N119–H120": 1.02, "Hf145–Cl157": 2.35, "H120–Cl157": 2.95, "H120–N110": 2.21}, "bonded_neighbours_Å": {"N110": "H112 1.01, H111 1.01, Al86 1.84", "N119": "H121 1.01, H120 1.02, Al89 1.86", "H120": "N119 1.02", "Hf145": "Cl158 2.34, Cl156 2.34, Cl157 2.35, C148 2.47, C150 2.47, C149 2.48, C147 2.48, C146 2.48", "Cl157": "Hf145 2.35"}, "bader_charges_e": {"N110": -1.52, "N119": -1.53, "H120": 0.37, "Hf145": 2.33, "Cl157": -0.65, "sum over the atoms from the gas": -0.01}, "gap_eV": {"r²SCAN+rVV10": 2.5, "HSE06-D3(BJ)": 3.26}, "dipole_e_Å": -0.81}, {"state": "saddle 1", "is": "a saddle", "energy_eV": 0.36, "lengths_Å": {"Hf145–N119": 2.26, "N119–H120": 1.32, "Hf145–Cl157": 2.53, "H120–Cl157": 2.93, "H120–N110": 1.32}, "angles_deg": {"H120–N119–Hf145": 91, "Cl157–Hf145–N119": 90}, "imaginary_wavenumber_per_cm": 1132, "bonded_neighbours_Å": {"N110": "H112 1.01, H111 1.02, H120 1.32, Al86 1.88", "N119": "H121 1.03, H120 1.32, Al89 2.01, Hf145 2.26", "H120": "N110 1.32, N119 1.32", "Hf145": "N119 2.26, Cl158 2.42, Cl157 2.53, Cl156 2.53, C148 2.48, C149 2.49, C147 2.52, C150 2.55, C146 2.57", "Cl157": "Hf145 2.53"}, "bader_charges_e": {"N110": -1.47, "N119": -1.68, "H120": 0.47, "Hf145": 2.38, "Cl157": -0.71}, "gap_eV": {"r²SCAN+rVV10": 2.6, "HSE06-D3(BJ)": 3.11}, "dipole_e_Å": -1.57}, {"state": "intermediate 1", "is": "a minimum", "energy_eV": 0.11, "lengths_Å": {"Hf145–N119": 2.17, "N119–H120": 1.88, "Hf145–Cl157": 2.54, "H120–Cl157": 2.85, "H120–N110": 1.04}}, {"state": "saddle 2", "is": "a saddle", "energy_eV": 0.37, "lengths_Å": {"Hf145–N119": 2.15, "N119–H120": 1.85, "Hf145–Cl157": 3.02, "H120–Cl157": 2.84, "H120–N110": 1.05}, "angles_deg": {"H120–N119–Hf145": 79, "Cl157–Hf145–N119": 90}, "imaginary_wavenumber_per_cm": 55, "bonded_neighbours_Å": {"N110": "H111 1.02, H112 1.03, H120 1.05, Al86 1.89", "N119": "H121 1.02, Al89 1.92, Hf145 2.15", "H120": "N110 1.05", "Hf145": "N119 2.15, N133 2.63, Cl158 2.47, Cl156 2.56, Cl157 3.02, C148 2.50, C149 2.51, C147 2.53, C150 2.55, C146 2.59", "Cl157": "Hf145 3.02"}, "bader_charges_e": {"N110": -1.41, "N119": -1.72, "H120": 0.44, "Hf145": 2.37, "Cl157": -0.75}, "gap_eV": {"r²SCAN+rVV10": 2.27, "HSE06-D3(BJ)": 2.63}, "dipole_e_Å": -1.86, "other_bonds_since_the_reactants": "N133–Hf145 formed"}, {"state": "the path's end", "is": "a minimum", "energy_eV": 0.0, "lengths_Å": {"Hf145–N119": 2.15, "N119–H120": 1.84, "Hf145–Cl157": 4.25, "H120–Cl157": 3.32, "H120–N110": 1.05}, "bonded_neighbours_Å": {"N110": "H111 1.02, H120 1.05, H112 1.05, Al86 1.92", "N119": "H121 1.02, Al89 1.90, Hf145 2.15", "H120": "N110 1.05", "Hf145": "N119 2.15, N133 2.38, Cl158 2.44, Cl156 2.47, C150 2.50, C148 2.51, C149 2.51, C147 2.53, C146 2.53", "Cl157": "none"}, "bader_charges_e": {"N110": -1.43, "N119": -1.72, "H120": 0.43, "Hf145": 2.36, "Cl157": -0.78}, "gap_eV": {"r²SCAN+rVV10": 2.21, "HSE06-D3(BJ)": 2.7}, "dipole_e_Å": -1.89, "other_bonds_since_the_reactants": "N133–Hf145 formed"}, {"state": "the surface after the step", "is": "a minimum", "lengths_Å": {"Hf145–N119": 2.1}, "bonded_neighbours_Å": {"N110": "H111 1.02, H112 1.02, Al86 1.93, Hf145 2.34", "N119": "H121 1.02, Al89 1.86, Hf145 2.10", "Hf145": "N119 2.10, N110 2.34, N133 2.35, Cl156 2.54, Cl158 2.58, C148 2.55, C147 2.56, C149 2.59, C150 2.60, C146 2.60"}, "bader_charges_e": {"N110": -1.5, "N119": -1.7, "Hf145": 2.43}, "gap_eV": {"r²SCAN+rVV10": 2.31, "HSE06-D3(BJ)": 2.71}, "band_edges_from_the_vacuum_eV": {"r²SCAN+rVV10": {"highest_filled": -6.06, "lowest_empty": -3.75}, "HSE06-D3(BJ)": {"highest_filled": -6.55, "lowest_empty": -3.83}}, "dipole_e_Å": -1.64, "other_bonds_since_the_reactants": "N110–Hf145 and N133–Hf145 formed"}, {"state": "the leaving gas", "is": "a molecule of HCl", "lengths_Å": {"H120–Cl157": 1.28}, "bonded_neighbours_Å": {"H120": "Cl157 1.28", "Cl157": "H120 1.28"}, "bader_charges_e": {"H120": 0.29, "Cl157": -0.29}, "homo_lumo_gap_eV": {"r²SCAN+rVV10": 7.77, "HSE06-D3(BJ)": 8.29}}, {"state": "the products together on the surface", "bonded_neighbours_Å": {"N110": "H112 1.02, H111 1.03, Al86 1.93, Hf145 2.30", "N119": "H121 1.02, Al89 1.86, Hf145 2.08", "H120": "Cl157 1.34", "Hf145": "N119 2.08, N110 2.30, N133 2.34, C148 2.54, C147 2.54, C149 2.57, C150 2.59, C146 2.59, Cl156 2.62, Cl158 2.64", "Cl157": "H120 1.34"}, "bader_charges_e": {"N110": -1.53, "N119": -1.7, "H120": 0.37, "Hf145": 2.42, "Cl157": -0.44}, "gap_eV": {"r²SCAN+rVV10": 2.44, "HSE06-D3(BJ)": 2.83}, "dipole_e_Å": -1.78}], "vibrations_at_its_top": {"method": "r²SCAN+rVV10, harmonic, with imaginary wavenumbers written as negative", "moving_atoms": "C5H11Cl3HfN3", "zero_point_energy_less_the_reactants_eV": 0.07, "wavenumbers_per_cm": [3512, 3510, 3442, 3420, 3256, 3248, 3242, 3240, 3231, 3228, 2891, 1650, 1638, 1601, 1481, 1465, 1437, 1405, 1400, 1283, 1160, 1090, 1084, 1047, 1031, 1020, 934, 930, 874, 864, 857, 848, 841, 835, 833, 801, 774, 622, 618, 608, 587, 564, 538, 481, 426, 393, 334, 314, 295, 280, 273, 267, 264, 255, 245, 217, 202, 194, 178, 153, 142, 125, 109, 89, 75, 60, 52, 40, -61]}, "positions_Å": {"saddle 2": "Al86 -0.91 7.77 14.88; Al89 1.80 6.25 15.21; N110 -0.79 7.75 16.76; H111 -0.65 8.63 17.26; H112 -1.44 7.23 17.37; N119 1.74 6.40 17.11; H120 0.10 7.23 16.92; H121 1.91 5.43 17.39; Hf145 1.59 7.48 18.97; C146 2.67 5.28 19.81; C147 3.34 6.35 20.42; C148 2.42 7.01 21.28; C149 1.18 6.35 21.18; C150 1.33 5.28 20.25; H151 3.11 4.56 19.13; H152 4.37 6.63 20.28; H153 2.62 7.89 21.87; H154 0.27 6.63 21.67; H155 0.55 4.60 19.96; Cl156 3.52 9.12 19.38; Cl157 -1.25 6.52 19.32; Cl158 0.21 9.41 19.65", "the surface after the step": "Al86 -0.87 7.76 15.07; Al89 1.80 6.24 15.15; N110 -0.84 7.79 17.00; H111 -1.24 8.68 17.30; H112 -1.56 7.12 17.29; N119 1.74 6.43 17.00; H121 2.31 5.72 17.45; Hf145 0.95 7.67 18.50; C146 0.49 5.34 19.57; C147 1.44 6.00 20.38; C148 0.80 7.10 20.99; C149 -0.54 7.13 20.55; C150 -0.73 6.05 19.66; H151 0.66 4.42 19.03; H152 2.47 5.71 20.52; H153 1.26 7.83 21.63; H154 -1.28 7.86 20.83; H155 -1.67 5.78 19.20; Cl156 3.17 8.43 19.46; Cl158 0.02 9.89 19.44"}}, {"sort": "exchange of its C₅H₅ with the face's N–H", "equation": "N–H* + HfCpCl₃ → N–HfCl₃* + CpH", "reacting_bonds": {"where_the_path's_search_began": "at an NH₂ bonded to one Al, with the proton of a neighbour, an NH₃ bonded to one Al", "bonds_to_form": ["H123–C147", "Hf145–N133"], "bonds_to_break": ["N122–H123"], "bonds_free_to_break_or_stay": ["Hf145–C146", "Hf145–C147", "Hf145–C148", "Hf145–C149", "Hf145–C150"]}, "outcome": "Two saddles were found on the path.", "doubts": ["Some of these results are doubtful; see the notes after them."], "values": [{"quantity": "barrier, from the bound molecule to the highest saddle", "eV": {"r²SCAN+rVV10": 1.55, "HSE06-D3(BJ)": 1.45, "optB88-vdW": 1.48, "rev-vdW-DF2": 1.55}, "agreement": "The slab's 4 methods with dispersion span 0.10 eV, or 6% of r²SCAN+rVV10's value."}, {"quantity": "energy of the highest saddle, from the reactants apart", "eV": {"r²SCAN+rVV10": 0.9, "HSE06-D3(BJ)": 0.72, "optB88-vdW": 0.72, "rev-vdW-DF2": 0.99}, "agreement": "The slab's 4 methods with dispersion agree on the sign, and span 0.27 eV, or 30% of r²SCAN+rVV10's value."}, {"quantity": "reaction energy with all the products on the surface, from the reactants apart", "eV": {"r²SCAN+rVV10": -1.05, "HSE06-D3(BJ)": -1.31, "optB88-vdW": -1.19, "rev-vdW-DF2": -0.85}, "agreement": "The slab's 4 methods with dispersion agree on the sign, and span 0.46 eV, or 44% of r²SCAN+rVV10's value."}, {"quantity": "reaction energy with the by-product in the gas, from the reactants apart", "eV": {"r²SCAN+rVV10": -0.7, "HSE06-D3(BJ)": -0.94, "optB88-vdW": -0.74, "rev-vdW-DF2": -0.54}, "agreement": "The slab's 4 methods with dispersion agree on the sign, and span 0.40 eV, or 57% of r²SCAN+rVV10's value."}, {"quantity": "desorption energy of the by-product, which includes the surface's relaxation afterwards, with no barrier searched for", "eV": {"r²SCAN+rVV10": 0.35, "HSE06-D3(BJ)": 0.37, "optB88-vdW": 0.44, "rev-vdW-DF2": 0.31}, "agreement": "The slab's 4 methods with dispersion agree on the sign, and span 0.13 eV, or 37% of r²SCAN+rVV10's value."}], "notes": ["Where two minima follow each other on the path, the saddle between them wasn't located. They can differ in conformation or in bonding."], "states": [{"state": "saddle 1", "is": "a saddle", "energy_eV": 0.9, "lengths_Å": {"H123–C147": 2.99, "Hf145–N133": 2.26, "N122–H123": 1.02, "Hf145–C146": 3.98, "Hf145–C147": 3.9, "Hf145–C148": 2.99, "Hf145–C149": 2.29, "Hf145–C150": 3.17}, "angles_deg": {"N122–H123–C147": 89, "Hf145–C147–H123": 73, "C146–Hf145–N133": 108, "C147–Hf145–N133": 102, "C148–Hf145–N133": 111, "C149–Hf145–N133": 134, "C150–Hf145–N133": 123}, "imaginary_wavenumber_per_cm": 44, "bonded_neighbours_Å": {"N122": "H125 1.02, H123 1.02, H124 1.04, Al90 1.92", "H123": "N122 1.02", "N133": "H135 1.03, H134 1.07, Al93 2.03, Hf145 2.26", "Hf145": "N133 2.26, C149 2.29, Cl158 2.36, Cl157 2.40, Cl156 2.44", "C146": "H151 1.08, C150 1.37, C147 1.43", "C147": "H152 1.08, C148 1.37, C146 1.43", "C148": "H153 1.08, C147 1.37, C149 1.46", "C149": "H154 1.10, C150 1.45, C148 1.46, Hf145 2.29", "C150": "H155 1.08, C146 1.37, C149 1.45"}, "bader_charges_e": {"N122": -1.39, "H123": 0.44, "N133": -1.58, "Hf145": 2.4, "C146": -0.06, "C147": -0.06, "C148": -0.12, "C149": -0.4, "C150": -0.04}, "gap_eV": {"r²SCAN+rVV10": 1.77, "HSE06-D3(BJ)": 2.08}, "dipole_e_Å": -1.78}, {"state": "the path's end", "is": "a minimum", "energy_eV": -1.05, "lengths_Å": {"H123–C147": 1.1, "Hf145–N133": 2.28, "N122–H123": 3.23, "Hf145–C146": 5.87, "Hf145–C147": 5.35, "Hf145–C148": 6.0, "Hf145–C149": 5.95, "Hf145–C150": 6.1}, "bonded_neighbours_Å": {"N122": "H124 1.01, H125 1.01, Al90 1.83", "H123": "C147 1.10", "N133": "H134 1.02, H135 1.03, Al93 1.92, Hf145 2.28", "Hf145": "N119 2.25, N110 2.27, N133 2.28, Cl156 2.39, Cl157 2.40, Cl158 2.41", "C146": "H151 1.08, C150 1.35, C147 1.50", "C147": "H152 1.10, H123 1.10, C148 1.49, C146 1.50", "C148": "H153 1.08, C149 1.35, C147 1.49", "C149": "H154 1.08, C148 1.35, C150 1.46", "C150": "H155 1.08, C146 1.35, C149 1.46"}, "bader_charges_e": {"N122": -1.52, "H123": 0.0, "N133": -1.55, "Hf145": 2.55, "C146": -0.06, "C147": 0.01, "C148": -0.04, "C149": -0.02, "C150": -0.03}, "gap_eV": {"r²SCAN+rVV10": 1.71, "HSE06-D3(BJ)": 2.06}, "dipole_e_Å": -1.83, "other_bonds_since_the_reactants": "N110–Hf145 and N119–Hf145 formed"}, {"state": "the surface after the step", "is": "a minimum", "lengths_Å": {"Hf145–N133": 2.28}, "bonded_neighbours_Å": {"N122": "H124 1.01, H125 1.01, Al90 1.83", "N133": "H134 1.02, H135 1.03, Al93 1.91, Hf145 2.28", "Hf145": "N119 2.25, N110 2.27, N133 2.28, Cl157 2.40, Cl156 2.40, Cl158 2.40"}, "bader_charges_e": {"N122": -1.51, "N133": -1.55, "Hf145": 2.55}, "gap_eV": {"r²SCAN+rVV10": 2.48, "HSE06-D3(BJ)": 3.05}, "band_edges_from_the_vacuum_eV": {"r²SCAN+rVV10": {"highest_filled": -6.76, "lowest_empty": -4.27}, "HSE06-D3(BJ)": {"highest_filled": -7.42, "lowest_empty": -4.38}}, "dipole_e_Å": -1.92, "other_bonds_since_the_reactants": "N110–Hf145 and N119–Hf145 formed"}], "notes_on_the_results": {"doubts": ["At saddle 1 none of the step's own bonds is clearly forming or breaking: each is either well beyond a bond's length or little changed by the unstable mode, in which H155 moves most. So it's either a very loose saddle or that of another motion on the way, such as a group's turning. Values that rest on it are this path's, and a better path may lie lower."]}}], "rates": {"about": "Rates are by transition-state theory, from each named method's energies on r²SCAN+rVV10's structures, with a value for each temperature. The spread is the range of the methods' logarithms. rev-vdW-DF2 and optB88-vdW are close kin, so their agreement shows little. Gases are ideal, with their translation, rigid rotation, symmetry number and spin. Calculated vibrations are r²SCAN+rVV10's harmonic ones, of the whole molecule and of the surface's light atoms that it engages. A small imaginary one counts as real, and any under 50 cm⁻¹ is raised to that. Estimated vibrations come from a rule of ours, which turns a gas's rigid motions into soft vibrations and is fitted to calculated ones, so their prefactors are only typical ones. On 919 calculated states, most of them outside that fit, it misses the free energy's thermal part by 12% on average (about 13-fold in a rate at 280 °C), and by far more with bulky ligands, so it's shifted to match a like calculated state where there is one. Every site is taken to cover 0.2 nm², to match the calculated one, to ignore its neighbours and to trap each molecule that strikes it while it's empty. Desorption follows from that by detailed balance. “At once” marks a constant over kT/h, about 10¹³ s⁻¹, where this theory fails and no spread is given. A reaction's rate is how fast an unreacted site is converted for good, if that were its only reaction. A product can fall back until its by-product leaves, or until a further step uses it up, which is assumed to take a second. Only the time that a site spends unreacted is counted, so a rate can exceed that step's. The rate includes the wait for a molecule, so it can't exceed the collisions, and methods that all reach that limit may still differ on the barrier. Tunnelling, other conformers and a weakly bound molecule's free gliding are left out, so the spread isn't the whole error. These are single steps on an ideal face, and not rates of growth.", "celsius": [150, 250, 350, 450], "gas_pressure_Pa": 10, "log10_collisions_with_a_site_per_second": [4.1, 4.1, 4.1, 4.0], "the_whole_molecule": {"vibrations": "calculated", "entropy_of_adsorption_J_per_mol_K_at_250_C_and_1_bar": -184, "desorption": {"log10_prefactor_per_second_at_250_C": 17.5, "arrhenius_activation_energy_eV_at_250_C": {"r²SCAN+rVV10": 0.54, "optB88-vdW": 0.65, "HSE06-D3(BJ)": 0.63, "ωB97M-V": 0.64}, "log10_rate_constant_per_second": {"r²SCAN+rVV10": [11.0, 12.3, 13.1, "at once"], "rev-vdW-DF2": [12.1, "at once", "at once", "at once"], "optB88-vdW": [9.7, 11.2, 12.2, 12.9], "HSE06-D3(BJ)": [10.0, 11.4, 12.4, 13.0], "ωB97M-V": [9.8, 11.3, 12.3, 13.0], "spread": [2.4, null, null, null]}}, "log10_share_of_sites_taken_if_it_did_not_react": {"r²SCAN+rVV10": [-6.9, -8.2, -9.0, -9.6], "rev-vdW-DF2": [-8.0, -9.1, -9.8, -10.3], "optB88-vdW": [-5.6, -7.2, -8.2, -8.9], "HSE06-D3(BJ)": [-5.8, -7.3, -8.3, -9.0], "ωB97M-V": [-5.7, -7.2, -8.2, -8.9], "spread": [2.4, 1.9, 1.6, 1.4]}}, "reactions": [{"equation": "N–H* + HfCpCl₃ → N–Hf(C₅H₅)Cl₂* + HCl", "vibrations": "calculated", "over_its_transition_state_from_the_bound_molecule": {"log10_prefactor_per_second_at_250_C": 10.5, "arrhenius_activation_energy_eV_at_250_C": {"r²SCAN+rVV10": 1.03, "rev-vdW-DF2": 1.12, "optB88-vdW": 1.1, "HSE06-D3(BJ)": 0.94, "ωB97M-V": 1.08}, "log10_rate_constant_per_second": {"r²SCAN+rVV10": [-1.7, 0.6, 2.2, 3.3], "rev-vdW-DF2": [-2.8, -0.3, 1.5, 2.7], "optB88-vdW": [-2.6, -0.1, 1.6, 2.9], "HSE06-D3(BJ)": [-0.7, 1.5, 2.9, 4.0], "ωB97M-V": [-2.3, 0.2, 1.8, 3.0], "spread": [2.1, 1.8, 1.4, 1.3]}}, "log10_reverse_rate_constant_per_second": {"r²SCAN+rVV10": [0.6, 2.8, 4.3, 5.4], "rev-vdW-DF2": [0.7, 2.9, 4.4, 5.4], "optB88-vdW": [0.5, 2.7, 4.2, 5.3], "HSE06-D3(BJ)": [-0.2, 2.2, 3.8, 4.9], "ωB97M-V": [-0.6, 1.8, 3.4, 4.6], "spread": [1.3, 1.1, 1.0, 0.8]}, "desorption_of_its_by_product": {"log10_prefactor_per_second_at_250_C": 15.3, "arrhenius_activation_energy_eV_at_250_C": {"r²SCAN+rVV10": 0.54, "rev-vdW-DF2": 0.54, "optB88-vdW": 0.59, "HSE06-D3(BJ)": 0.56, "ωB97M-V": 0.43}, "log10_rate_constant_per_second": {"r²SCAN+rVV10": [8.8, 10.0, 10.9, 11.4], "rev-vdW-DF2": [8.9, 10.1, 10.9, 11.5], "optB88-vdW": [8.3, 9.6, 10.5, 11.2], "HSE06-D3(BJ)": [8.6, 9.9, 10.7, 11.3], "ωB97M-V": [10.1, 11.1, 11.8, 12.2], "spread": [1.8, 1.5, 1.3, 1.0]}}, "log10_chance_that_a_colliding_molecule_reacts_before_it_leaves": {"r²SCAN+rVV10": [-12.8, -11.7, -10.9, -10.3], "rev-vdW-DF2": [-14.9, -13.4, -12.4, -11.6], "optB88-vdW": [-12.3, -11.3, -10.6, -10.1], "HSE06-D3(BJ)": [-10.6, -9.9, -9.5, -9.1], "ωB97M-V": [-12.1, -11.1, -10.5, -9.9], "spread": [4.3, 3.5, 2.9, 2.5]}, "log10_rate_per_site_per_second_if_it_were_the_only_reaction": {"r²SCAN+rVV10": [-8.6, -7.6, -6.8, -6.3], "rev-vdW-DF2": [-10.8, -9.3, -8.3, -7.6], "optB88-vdW": [-8.2, -7.2, -6.5, -6.0], "HSE06-D3(BJ)": [-6.5, -5.9, -5.4, -5.1], "ωB97M-V": [-8.0, -7.0, -6.4, -5.9], "spread": [4.3, 3.4, 2.9, 2.5]}}, {"equation": "N–H* + HfCpCl₃ → N–HfCl₃* + CpH", "vibrations": "calculated and estimated", "over_its_transition_state_from_the_bound_molecule": {"log10_prefactor_per_second_at_250_C": 10.5, "log10_rate_constant_per_second": {"r²SCAN+rVV10": [-8.1, -4.5, -2.1, -0.4], "rev-vdW-DF2": [-8.1, -4.5, -2.1, -0.4], "optB88-vdW": [-7.2, -3.8, -1.5, 0.1], "HSE06-D3(BJ)": [-7.0, -3.6, -1.3, 0.3], "spread": [1.1, 0.9, 0.8, 0.7]}}, "log10_rate_per_site_per_second_if_it_were_the_only_reaction": {"r²SCAN+rVV10": [-15.0, -12.7, -11.2, -10.0], "rev-vdW-DF2": [-16.1, -13.6, -11.9, -10.7], "optB88-vdW": [-12.8, -11.0, -9.7, -8.8], "HSE06-D3(BJ)": [-12.8, -10.9, -9.7, -8.7], "spread": [3.3, 2.7, 2.2, 2.0]}}]}, "notes_on_the_results": {"doubts": ["The slab is undoped, so the field of the crystal's spontaneous polarisation isn't screened by carriers. Its lowest empty level lies at its back, which narrows its gap and can take an adsorbate's electron."]}, "run_times": ["placing of the adsorbate's starts, by geometry alone: 5 s on 4 vCPUs (Intel Xeon).", "relaxations with a learned potential, and not DFT, 2 runs (158 atoms): 3 to 44 s each on one shared H100.", "anneals by molecular dynamics, and relaxations with a learned potential, and not DFT, 4 runs (147 to 158 atoms): 18 to 70 s each on one shared H100.", "search for poses with the learned potential PET-MAD-S 1.6.0 and D3 (158 atoms): 1,413 s on 16 vCPUs (AMD EPYC).", "r²SCAN+rVV10 relaxation, with the learned potential PET-MAD choosing the steps, 16 runs (144 to 158 atoms): 23 to 350 s each on 16 vCPUs (AMD EPYC, Intel Xeon).", "r²SCAN+rVV10 single point, with a search for lower electronic states, 24 runs (144 to 158 atoms): 42 to 259 s each on 16 vCPUs (AMD EPYC, Intel Xeon).", "r²SCAN+rVV10 relaxation of a molecule in the DFT code, with the learned potential PET-MAD choosing the steps, 4 runs (2 to 14 atoms): 19 to 46 s each on 8 vCPUs (AMD EPYC).", "r²SCAN+rVV10 single point of a molecule in the DFT code, with a search for lower electronic states, 4 runs (2 to 14 atoms): 30 to 61 s each on 8 vCPUs (AMD EPYC).", "search for the step's paths with the learned potential PET-MAD and D3(BJ), 2 runs (158 atoms): 4,620 to 5,668 s each on 32 vCPUs (AMD EPYC, Intel Xeon).", "first guesses at the step's saddles with the learned potential PET-MAD and D3(BJ), 2 runs (158 atoms): 601 to 637 s each on 16 vCPUs (AMD EPYC).", "searches for saddles and their ends with a learned potential, and not DFT, 6 runs (158 atoms): 27 to 430 s each on one shared H100.", "turning groups about their bonds, with no energies, 2 runs: 5 s each on 4 vCPUs (AMD EPYC).", "checks of the proposed structures with the learned potential PET-MAD and D3(BJ), 2 runs (158 atoms): 489 to 506 s each on 8 vCPUs (AMD EPYC, Intel Xeon).", "r²SCAN+rVV10 search for saddles and their ends in the DFT code, with the learned potential PET-MAD choosing the steps, 2 runs (158 atoms): 1,336 to 1,477 s each on 32 vCPUs (AMD EPYC).", "r²SCAN+rVV10 search for saddles and their ends in the DFT code, with the learned potential PET-MAD choosing the steps, 3 runs (158 atoms): 1,237 to 5,061 s each on 16 vCPUs (AMD EPYC, Intel Xeon).", "rev-vdW-DF2 single point of a molecule in the DFT code, with a search for lower electronic states, 4 runs (2 to 14 atoms): 14 to 72 s each on 8 vCPUs (AMD EPYC, Intel Xeon).", "optB88-vdW single point of a molecule in the DFT code, with a search for lower electronic states, 4 runs (2 to 14 atoms): 11 to 49 s each on 8 vCPUs (AMD EPYC, Intel Xeon).", "HSE06-D3(BJ) single point of a molecule in the DFT code, with a search for lower electronic states (14 atoms): 17 s on one H100.", "HSE06-D3(BJ) single point of a molecule in the DFT code, with a search for lower electronic states, 3 runs (2 to 11 atoms): 17 to 45 s each on 8 vCPUs (AMD EPYC).", "rev-vdW-DF2 single point, with a search for lower electronic states, 3 runs (144 to 158 atoms): 28 to 122 s each on 16 vCPUs (AMD EPYC).", "optB88-vdW single point, with a search for lower electronic states, 3 runs (144 to 158 atoms): 27 to 54 s each on 16 vCPUs (AMD EPYC).", "HSE06-D3(BJ) single point, with a search for lower electronic states (144 atoms): 23 s on one H200.", "rev-vdW-DF2 single points on 4 structures in the DFT code, with a search for lower electronic states (158 atoms): 346 s on 16 vCPUs (AMD EPYC).", "optB88-vdW single points on 4 structures in the DFT code, with a search for lower electronic states (158 atoms): 399 s on 16 vCPUs (AMD EPYC).", "HSE06-D3(BJ) single points on 4 structures in the DFT code, with a search for lower electronic states (158 atoms): 725 s on 16 vCPUs (AMD EPYC).", "ωB97M-V single point of a molecule in the DFT code, with a search for lower electronic states (14 atoms): 25 s on one H100.", "ωB97M-V single point of a molecule in the DFT code, with a search for lower electronic states (2 atoms): 104 s on 8 vCPUs (AMD EPYC).", "ωB97M-V single point, with a search for lower electronic states (144 atoms): 23 s on one H200.", "rev-vdW-DF2 single points on 5 structures in the DFT code, with a search for lower electronic states, 2 runs (158 atoms): 204 to 415 s each on 16 vCPUs (AMD EPYC).", "optB88-vdW single points on 5 structures in the DFT code, with a search for lower electronic states, 2 runs (158 atoms): 471 to 821 s each on 16 vCPUs (AMD EPYC, Intel Xeon).", "HSE06-D3(BJ) single points on 5 structures in the DFT code, with a search for lower electronic states, 2 runs (158 atoms): 789 to 1,110 s each on 16 vCPUs (AMD EPYC, Intel Xeon).", "ωB97M-V single points on 5 structures in the DFT code, with a search for lower electronic states (158 atoms): 2,050 s on 16 vCPUs (AMD EPYC).", "r²SCAN+rVV10 force constants by finite differences in the DFT code, 20 runs (144 to 158 atoms): 230 to 1,824 s each on 16 vCPUs (AMD EPYC, Intel Xeon).", "r²SCAN+rVV10 force constants by finite differences in the DFT code, 2 runs (2 to 14 atoms): 41 to 1,168 s each on 8 vCPUs (AMD EPYC, Intel Xeon).", "HSE06-D3(BJ) single point, with a search for lower electronic states, 2 runs (158 atoms): 161 to 370 s each on 16 vCPUs (AMD EPYC, Intel Xeon).", "ωB97M-V single point, with a search for lower electronic states, 2 runs (158 atoms): 376 to 839 s each on 16 vCPUs (AMD EPYC, Intel Xeon)."]}